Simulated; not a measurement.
{"formula": "Y3PSe2", "space_group": "Immm", "property": "plasma frequency and Fermi velocity", "method": {"name": "r²SCAN", "program": "The DFT code and BoltzTraP2 26.3.1", "known_error": "In our tests on 28 metals, its plasma frequencies missed the measured ones by 13% in the median and were mostly too high, most of all in the magnets Fe and FeSn, at 1.7 and 2.6 times the measured."}, "notes": ["BoltzTraP2 interpolated the bands from 249 irreducible k-points. The sums over the Fermi surface are at 300 K, without spin–orbit coupling. The plasma frequency is Drude's, unscreened. All electrons are taken to have one mean free path λ, which isn't calculated. Correlations that make electrons heavier are left out."], "structure": {"cell": {"a": 4.031, "b": 5.706, "c": 12.315}, "sites": [["Y", "2a", 0, 0, 0], ["Y", "4i", 0, 0, 0.3481], ["P", "2d", 0.5, 0, 0.5], ["Se", "4j", 0.5, 0, 0.1705]], "relaxed_in": "r²SCAN", "starting_structure": "a calculated one from the Alexandria database"}, "values": {"plasma_frequency_eV": 4.67, "rms_fermi_velocity_1e5_m_per_s": 7.44, "resistivity_times_mean_free_path_1e-16_ohm_m2": 17.4, "lowest_plasma_frequency_eV": 3.53, "highest_plasma_frequency_eV": 5.54, "resistivity_times_mean_free_path_along_best_axis_1e-16_ohm_m2": 13.2, "resistivity_times_mean_free_path_along_worst_axis_1e-16_ohm_m2": 26.5}, "ground_state": {"method": "r²SCAN", "program": "dft", "energy_above_hull_meV_per_atom": 3, "magnetic_order": "none"}, "notes_on_the_results": {"notes": ["The plasma frequency is 5.54 eV along b, 4.72 along a and 3.53 along c, with a root mean square of 4.67. On their own k-mesh, these sums have 0.36 states per eV and atom at the Fermi level.", "The resistivity times λ is 13.2 × 10⁻¹⁶ Ω m² along b, 16.8 along a and 26.5 along c, with a harmonic mean of 17.4."]}, "run_times": {"this_property": ["r²SCAN single point with band energies (6 atoms, 320 k-points, bands at 98 k-points): 16 s on 4 vCPUs (AMD EPYC).", "r²SCAN single point with band energies, 2 runs (6 atoms, 320 k-points): 7 s (bands at 249 k-points) and 9 s (bands at 320 k-points) on 16 vCPUs (AMD EPYC).", "BoltzTraP2, band interpolation and Boltzmann transport, 2 runs (6 atoms, 4 bands): 7 s (98 irreducible k-points) and 8 s (249 irreducible k-points) on 4 vCPUs (Intel Xeon).", "Together these used 6.3 vCPU-minutes."]}}